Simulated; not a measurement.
{"property": "core-level binding energies and their shifts (XPS)", "surface": "amorphous HfO₂ with 6.7 OH per nm²", "species": "What this step leaves on the surface.", "step": "Co-reactant's ligand exchange, on amorphous HfO₂ with 6.7 OH per nm²: first HfCp(NMe₂)₃ binds at O–H and loses NMe₂ as HNMe₂; and in this step H₂O replaces the grafted group's NMe₂ with OH, releasing HNMe₂", "equation": "O–Hf(C₅H₅)(NMe₂)₂* + H₂O → O–Hf(C₅H₅)(NMe₂)(OH)* + HNMe₂", "notation": "A star marks what is bound to the surface. The atoms before a grafted atom count the surface's hydrogens that its ligands have taken, and it may be bonded to more. Cp is cyclopentadienyl and NMe₂ is dimethylamido.", "molecules": ["HfCp(NMe₂)₃, (cyclopentadienyl)tris(dimethylamido)hafnium", "H₂O, water", "HNMe₂, dimethylamine"], "structure_from": "r²SCAN+rVV10 in our DFT code relaxed it, after a search with a learned potential. In that functional the step's energy is -0.93 eV, where a negative one is downhill. That doesn't show that the step occurs, and the product may have lower forms.", "series": ["Core levels after a step on several surfaces: first HfCp(NMe₂)₃ binds at X–H and loses NMe₂ as HNMe₂; and in this step H₂O replaces the grafted group's NMe₂ with OH, releasing HNMe₂, changing the surface", "Core levels after a step on amorphous HfO₂ with 6.7 OH per nm²: first M(C₅H₅)(NMe₂)₃ binds at O–H and loses NMe₂ as HNMe₂; and in this step H₂O replaces the grafted group's NMe₂ with OH, releasing HNMe₂, changing the central atom M", "Core levels after a step on amorphous HfO₂ with 6.7 OH per nm²: first a precursor of Hf binds at O–H and loses NMe₂ as HNMe₂; and in this step H₂O replaces the grafted group's NMe₂ with OH, releasing HNMe₂, changing the rest of the precursor"], "slab": "The slab was cut from a glass that the learned potential PET-MAD-S 1.6 quenched from the melt, and that r²SCAN+rVV10 relaxed to zero stress. Its lower part is held, and carries three split water molecules. That potential placed the water, and annealed the slab, and r²SCAN+rVV10 then chose among several forms. Here its cell has 64 O, 29 Hf, 25 H, 7 C and N in all, on 1.19 nm², which makes 0.84 of the added species per nm². This is one patch of 1.2 nm² of one glass, whose sites differ from each other and from other patches'.", "definition": "A binding energy is the energy that takes one electron out of that atom's core shell, with the other electrons relaxed and the nuclei held, as in the main line of an X-ray photoelectron spectrum (XPS). It counts from the clean face's vacuum level, with the substrate's own lines held where they are on the clean face, as spectra are aligned in practice. A measured spectrum counts from the sample's Fermi level, and so lies several eV lower, so it's the distances between the lines here, the substrate's included, that compare with one. A shift is this line less the other, so that a positive one is a higher binding energy. Its initial-state part is the change in the depth of the shell's Kohn–Sham level without a hole, and its final-state part is the rest, which is negative where the hole is better screened. Satellites, multiplets and vibrations are left out.", "method": "Plane-wave PAW DFT in VASP 6.6.1, in r²SCAN, HSE06 and PBEsol, all on that one structure, with a cutoff of 450 eV, real-space projectors, Gaussian smearing of 0.05 eV, the Γ point, and the Coulomb kernel cut off across the vacuum. The PAW files are O, Hf_sv_GW, H, C and N_GW. Each energy is the difference of two self-consistent total energies, with and without the hole (ΔSCF). The hole is spherical and has no spin, and the rest of the core is frozen. The runs have no spin. The electron leaves the slab. Our own classical correction turns the thin slab, with a hole in every cell, into a thick solid with one hole. It treats the hole as a charge in a layered dielectric (after Komsa and Pasquarello, Phys. Rev. Lett. 110, 095505, 2013), whose permittivity is the slab's own answer to a field in r²SCAN. With a hole the bands' fillings are held, with few or no empty bands, so VASP's warnings of too few bands and of their order are expected. The energy is minimised until a step gains under 3 meV, or for at most 16 steps (twice, if those still gain over 30), in PBEsol from the ground state's orbitals, and then in each other functional from the last one's. That aims at the state which grows out of the ground state, though where the hole pulls an empty level down, electrons can drift into it. Charges are Bader's, from critic2, and count the hole's own. They're only a rough guide to a shift, since a hole makes its atom's basin swell, and the border between two atoms of one element moves easily. So a species' gain of Bader electrons overstates what the hole draws from the slab, most of all where its atom is bonded to the surface. A bond here is a distance within about 0.4 Å of the sum of two covalent radii.", "scale": "The calculation gives only differences, so each functional is made to match one measured line of each element, which no shift depends on: Hf 4f7/2 at 14.2 eV from the Fermi level in hafnium (as given by the X-Ray Data Booklet), with HSE06 made to match r²SCAN on HfCl4 gas instead; O 1s at 539.9 eV in H2O gas (as given by Ozaki et al., 2016); N 1s at 405.52 eV in NH3 gas (as given by Jana and Herbert, 2023); C 1s at 290.84 eV in CH4 gas (as given by Wang and Chong, 2025). ", "known_errors": "Our lab check was on OH, water and small molecules on oxides, half of them on TiO₂. r²SCAN missed 14 measured shifts between two lines of one element in one sample by 0.30 eV on average, or 11% of their mean size (HSE06 by 0.31 eV and PBEsol by 0.29 eV), and by 1.1 at most, and had the right sign in 14 of the 14 of 0.2 eV or more. It missed 4 distances between lines of unlike elements by 0.34 eV on average, or 0.16% (HSE06 by 0.26 eV and PBEsol by 0.53 eV), and by 0.5 at most. That met our own marks. It had no case like this one, with such a species on this sort of substrate, so these values' errors may be larger. A transition metal's own line in a compound is less sure: r²SCAN missed 6 measured shifts of Ti, Cr, Fe and Co between gases by 0.45 eV on average, or 18% (HSE06 by 0.30 eV). The scale of Hf is set in a metallic crystal, and carries over to other materials less well. On such scales r²SCAN's binding energies of gases were off from measurements by -0.1 to +0.1 eV for Sn, -1.2 to -0.3 eV for Ti, -1.1 to -0.3 eV for Cr, +0.3 to +0.4 eV for Fe and +0.2 to +0.9 eV for Co (at most 0.3%), and no other element was tested. A distance between such a line and another element's has that error too, and shifts between like compounds should be surer. On the molecules by which we chose the PAW files, r²SCAN's shifts differed on average from those of all-electron PySCF, whose whole core relaxes, by 0.04 eV for Hf (2%; 3 molecules; 0.25 eV in the final-state part alone), 0.03 eV for O (2%; 8 molecules; 0.05 eV in the final-state part alone), 0.04 eV for N (1%; 8 molecules; 0.02 eV in the final-state part alone) and 0.05 eV for C (1%; 10 molecules; 0.03 eV in the final-state part alone). In tests on a few insulators and semiconductors, a line moved by 0.03 eV on average and 0.16 at most with the holes twice as far apart, at the same coverage (21 holes, in PBEsol); by 0.03 eV on average and 0.10 at most with a thicker slab (9 holes, in PBEsol); by 0.01 eV on average and 0.08 at most with a finer k-mesh (15 holes, in PBEsol); by 0.03 eV on average and 0.13 at most with a cutoff of 600 eV and exact projectors (9 holes, in r²SCAN). Between our thin slabs of one compound, the distance of the substrate's own lines from each other varies by up to about 0.4 eV (0.7 in SrTiO₃). No shift of a surface species from a free molecule was checked against measurements, and such a one also has the error of the face's vacuum level. The lines are for this coverage, and include the field of the species in the other cells. In three PBEsol tests outside metals, a quarter of the coverage moved a line by 0.14 to 0.37 eV, or 14 to 27% of the species' change to the vacuum level. A line also depends on its structure: bonds 0.02 Å shorter moved one molecule's Hf 4f by 0.22 eV.", "substrate": {"about": "Its own lines are of a hole on one atom near the clean slab's middle, which is only 6 Å under its outermost atoms, moved by their initial-state shifts to the mean of that element's atoms there.", "binding_energy_eV": {"Hf 4f7/2": {"r²SCAN": 20.53, "HSE06": 20.5, "PBEsol": 20.19}, "O 1s": {"r²SCAN": 534.35, "HSE06": 534.35, "PBEsol": 534.51}}, "standard_deviation_of_those_atoms'_levels_in_r²SCAN_eV": {"Hf": 0.2, "O": 0.3}, "electronic_permittivity_in_the_slab's_middle_in_r²SCAN": 4.3, "change_of_the_vacuum_level_from_the_clean_face's_in_r²SCAN_eV": 0.0}, "lines": [{"line": "Hf 4f7/2", "atom": "Hf1", "which_is": "Hf in C7H12HfNO, bonded to N, O and 5 C, and to 2 O of the surface", "atoms_like_it_with_itself": 1, "bond_lengths_ang": {"N": [2.08], "O": [2.09], "C": [2.52, 2.53, 2.54, 2.55, 2.56], "surface O": [1.93, 2.37]}, "height_over_the_clean_face's_outermost_heavy_atom_ang": 0.4, "binding_energy_eV": {"r²SCAN": 20.4, "HSE06": 20.36, "PBEsol": 20.08}, "shifts": [{"from": "the substrate's own line", "eV": {"r²SCAN": -0.13, "HSE06": -0.13, "PBEsol": -0.11}, "initial-state_part_in_r²SCAN_eV": -0.21, "final-state_part_in_r²SCAN_eV": 0.08}, {"from": "free HfCp(NMe2)3's Hf bonded to 3 N and 5 C", "eV": {"r²SCAN": -0.05, "HSE06": -0.02, "PBEsol": -0.09}, "initial-state_part_in_r²SCAN_eV": 0.61, "final-state_part_in_r²SCAN_eV": -0.66}], "in_r²SCAN": {"bader_charge_without_and_with_the_hole_e": [2.43, 2.45], "species'_gain_of_bader_electrons_with_the_hole": 0.31, "correction_for_the_hole's_images_already_included_eV": 3.07}}, {"line": "O 1s", "atom": "O2", "which_is": "O in C7H12HfNO, bonded to H and Hf, and to Hf of the surface", "atoms_like_it_with_itself": 1, "bond_lengths_ang": {"H": [0.96], "Hf": [2.09], "surface Hf": [2.17]}, "height_over_the_clean_face's_outermost_heavy_atom_ang": -0.9, "binding_energy_eV": {"r²SCAN": 536.36, "HSE06": 536.36, "PBEsol": 536.36}, "shifts": [{"from": "the substrate's own line", "eV": {"r²SCAN": 2.01, "HSE06": 2.01, "PBEsol": 1.85}, "initial-state_part_in_r²SCAN_eV": 0.93, "final-state_part_in_r²SCAN_eV": 1.08}, {"from": "free H2O's O bonded to 2 H", "eV": {"r²SCAN": -3.54, "HSE06": -3.54, "PBEsol": -3.54}, "initial-state_part_in_r²SCAN_eV": -0.33, "final-state_part_in_r²SCAN_eV": -3.21}], "in_r²SCAN": {"bader_charge_without_and_with_the_hole_e": [-1.29, null], "species'_gain_of_bader_electrons_with_the_hole": 0.19, "correction_for_the_hole's_images_already_included_eV": 2.87}}, {"line": "N 1s", "atom": "N3", "which_is": "N in C7H12HfNO, bonded to 2 C and Hf", "atoms_like_it_with_itself": 1, "bond_lengths_ang": {"C": [1.44, 1.45], "Hf": [2.08]}, "height_over_the_clean_face's_outermost_heavy_atom_ang": 1.6, "binding_energy_eV": {"r²SCAN": 401.99, "HSE06": 402.04, "PBEsol": 402.18}, "shifts": [{"from": "free HfCp(NMe2)3's N bonded to 2 C and Hf (the mean of 3 such atoms, at 402.88 eV in r²SCAN, which lie from 402.71 to 402.98)", "eV": {"r²SCAN": -0.89, "HSE06": -0.84, "PBEsol": -0.9}, "initial-state_part_in_r²SCAN_eV": -0.1, "final-state_part_in_r²SCAN_eV": -0.79}], "in_r²SCAN": {"bader_charge_without_and_with_the_hole_e": [-1.26, -1.19], "species'_gain_of_bader_electrons_with_the_hole": 0.16, "correction_for_the_hole's_images_already_included_eV": 3.15}}, {"line": "C 1s", "atom": "C4", "which_is": "C in C7H12HfNO, bonded to H, 2 C and Hf", "atoms_like_it_with_itself": 5, "bond_lengths_ang": {"H": [1.08], "C": [1.41, 1.42], "Hf": [2.52]}, "height_over_the_clean_face's_outermost_heavy_atom_ang": 2.2, "binding_energy_eV": {"r²SCAN": 289.27, "HSE06": 289.4, "PBEsol": 289.3}, "shifts": [{"from": "free HfCp(NMe2)3's C bonded to H, 2 C and Hf", "eV": {"r²SCAN": -0.66, "HSE06": -0.63, "PBEsol": -0.68}, "initial-state_part_in_r²SCAN_eV": 0.1, "final-state_part_in_r²SCAN_eV": -0.76}], "in_r²SCAN": {"bader_charge_without_and_with_the_hole_e": [-0.07, -1.29], "species'_gain_of_bader_electrons_with_the_hole": 0.14, "range_of_the_like_atoms'_initial-state_shifts_from_this_one_eV": [-0.07, 0.02], "correction_for_the_hole's_images_already_included_eV": 3.19}}, {"line": "C 1s", "atom": "C5", "which_is": "C in C7H12HfNO, bonded to 3 H and N", "atoms_like_it_with_itself": 2, "bond_lengths_ang": {"H": [1.09, 1.1, 1.1], "N": [1.44]}, "height_over_the_clean_face's_outermost_heavy_atom_ang": 3.0, "binding_energy_eV": {"r²SCAN": 290.06, "HSE06": 290.1, "PBEsol": 290.04}, "shifts": [{"from": "free HfCp(NMe2)3's C bonded to 3 H and N", "eV": {"r²SCAN": -0.69, "HSE06": -0.66, "PBEsol": -0.69}, "initial-state_part_in_r²SCAN_eV": -0.07, "final-state_part_in_r²SCAN_eV": -0.62}], "in_r²SCAN": {"bader_charge_without_and_with_the_hole_e": [0.39, -0.73], "species'_gain_of_bader_electrons_with_the_hole": 0.13, "range_of_the_like_atoms'_initial-state_shifts_from_this_one_eV": [0.0, 0.14], "correction_for_the_hole's_images_already_included_eV": 3.33}}, {"line": "O 1s", "atom": "O6", "which_is": "surface O bonded to H and Hf, and to Hf of the species", "atoms_like_it_with_itself": 1, "bond_lengths_ang": {"H": [0.97], "Hf": [2.19], "species Hf": [2.37]}, "hydrogen_bonds": ["accepted from O, 1.97 Å from the H"], "height_over_the_clean_face's_outermost_heavy_atom_ang": -1.7, "binding_energy_eV": {"r²SCAN": 535.83, "HSE06": 535.83, "PBEsol": 535.84}, "shifts": [{"from": "the substrate's own line", "eV": {"r²SCAN": 1.49, "HSE06": 1.48, "PBEsol": 1.33}, "initial-state_part_in_r²SCAN_eV": 0.62, "final-state_part_in_r²SCAN_eV": 0.87}], "in_r²SCAN": {"bader_charge_without_and_with_the_hole_e": [-1.32, -0.83], "correction_for_the_hole's_images_already_included_eV": 2.79}}, {"line": "Hf 4f7/2", "atom": "Hf7", "which_is": "surface Hf bonded to 6 O, and to O of the species", "atoms_like_it_with_itself": 1, "bond_lengths_ang": {"O": [2.08, 2.09, 2.13, 2.18, 2.19, 2.28], "species O": [2.17]}, "height_over_the_clean_face's_outermost_heavy_atom_ang": -3.0, "binding_energy_eV": {"r²SCAN": 21.02, "HSE06": 21.04, "PBEsol": 20.63}, "shifts": [{"from": "the substrate's own line", "eV": {"r²SCAN": 0.49, "HSE06": 0.54, "PBEsol": 0.45}, "initial-state_part_in_r²SCAN_eV": 0.43, "final-state_part_in_r²SCAN_eV": 0.06}], "in_r²SCAN": {"bader_charge_without_and_with_the_hole_e": [2.69, 2.83], "correction_for_the_hole's_images_already_included_eV": 2.65}}, {"line": "O 1s", "atom": "O8", "which_is": "surface O bonded to Hf, and to Hf of the species", "atoms_like_it_with_itself": 1, "bond_lengths_ang": {"Hf": [1.98], "species Hf": [1.93]}, "height_over_the_clean_face's_outermost_heavy_atom_ang": 0.0, "binding_energy_eV": {"r²SCAN": 534.13, "HSE06": 534.1, "PBEsol": 534.28}, "shifts": [{"from": "the substrate's own line", "eV": {"r²SCAN": -0.22, "HSE06": -0.25, "PBEsol": -0.23}, "initial-state_part_in_r²SCAN_eV": -0.36, "final-state_part_in_r²SCAN_eV": 0.14}], "in_r²SCAN": {"bader_charge_without_and_with_the_hole_e": [-1.24, -0.74], "correction_for_the_hole's_images_already_included_eV": 2.94}}], "agreement_of_the_functionals": {"shifts_whose_sign_they_agree_on": 9, "shifts_whose_sign_they_disagree_on": 0, "other_shifts_within_0.1_eV_of_zero_in_one_or_more": 1, "their_mean_span": "0.07 eV, or 7% of the shifts' mean size"}, "clean_face's_top_atoms'_binding_energies_in_r²SCAN_eV": ["O bonded to H and 2 Hf, 2.6 Å deep: 535.39", "O bonded to H and 2 Hf, 1.3 Å deep: 536.52", "Hf bonded to 6 O, 3.3 Å deep: 20.79", "O bonded to H and Hf, 1.5 Å deep: 535.20", "Hf bonded to 7 O, 3.3 Å deep: 20.74", "O bonded to 3 Hf, 3.4 Å deep: 534.43", "O bonded to 4 Hf, 3.5 Å deep: 533.94", "O bonded to 4 Hf, 3.2 Å deep: 534.44"], "structure": {"about": "In Å, with z along the outward normal. The atoms with lines are numbered, and the rest of the species and the slab's nearest atoms follow.", "cell_ang": [[11.045, 0.0, 0.0], [-0.301, 10.819, 0.0], [0.0, 0.0, 27.0]], "atoms": ["Hf1 0.00 0.00 0.00", "O2 1.61 -0.24 -1.32", "N3 1.09 -1.28 1.22", "C4 0.38 1.70 1.83", "C5 1.58 -1.30 2.57", "O6 -0.29 1.00 -2.14", "Hf7 1.12 -0.08 -3.43", "O8 -1.34 -1.31 -0.45", "C -1.35 2.13 0.40", "C -1.81 1.20 1.36", "C -0.74 0.92 2.24", "C 0.00 2.44 0.70", "H -1.93 2.52 -0.43", "H -2.79 0.75 1.41", "H -0.77 0.23 3.06", "H 1.35 1.71 2.30", "H 0.62 3.12 0.14", "C 1.38 -2.56 0.59", "H 2.46 -2.79 0.61", "H 0.89 -3.39 1.12", "H 1.06 -2.59 -0.45", "H 2.65 -1.52 2.61", "H 1.42 -0.35 3.08", "H 1.08 -2.09 3.17", "H 2.47 -0.56 -1.05", "H -1.20 0.94 -2.46", "H -0.23 2.96 -2.04", "Hf -2.12 -2.10 -2.09", "O 3.20 0.06 -3.36", "O 0.47 0.07 -5.41", "O -0.44 -1.48 -3.08", "O 1.63 1.96 -4.01", "H -0.82 -3.86 -0.48", "O 1.98 -2.09 -4.08", "H -3.25 0.16 -0.91", "H -0.52 -1.91 -4.01", "O -3.18 3.89 -2.19", "O -0.07 3.91 -2.21", "O -3.35 -0.28 -1.76", "H -3.81 4.02 -1.48", "O -1.28 -3.98 -1.31", "Hf 3.91 -1.64 -4.34", "Hf 1.08 1.88 -6.14", "Hf 3.86 1.82 -4.16", "O -3.95 -3.20 -1.67", "O -0.52 -2.54 -5.31"]}, "run_times": ["the ground state of a slab in VASP, in PBEsol and then r²SCAN and then HSE06, with its answer to a field (126 atoms): 2,537 s on 16 vCPUs (AMD EPYC).", "a core hole of a slab in VASP, in PBEsol and then r²SCAN and then HSE06, 8 runs (126 atoms): 1,125 to 2,387 s each on 16 vCPUs (AMD EPYC, Intel Xeon)."]}